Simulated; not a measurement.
{"formula": "MgSeO4·H2O", "space_group": "C2/c", "property": "orbital make-up of the electronic states", "method": {"name": "r²SCAN, with Löwdin's projections of the states", "program": "our DFT code", "known_error": "In our tests on 61 crystals, our DFT code and VASP agreed within 0.05 eV on a centre and 1 point on a share nine times in ten, but another choice of orbitals often changes a share by 10 to 60% of itself, and typically moves a centre by 0.1 eV, or by 0.3 for an early metal's d and 0.7 for a metal's p."}, "notes": ["Our DFT code projects the states on free atoms' orbitals, made orthogonal by Löwdin's method, and our own script averages over energy, so counts and shares are approximate.", "A shell's centre is the mean energy of the middle 80% of its filled states, over all its element's atoms, and its marks are the means around their 10% and 90% points. Its count includes its share of the bonds, so a formally empty shell has one too.", "What a shell has below the lowest energy that is counted, as in the 2s bands of N, O and F, is left out, so its count can be short.", "Energies are from the valence-band top, and states are counted down to −12 eV. A shell may have gaps between its marks, so its centre is a mean and needn't be a level. Weight in a distant band can pull a mark far out, and the centre too.", "The shares of the highest filled and the lowest empty state are means over any states that are degenerate with them. Those within 0.3 eV can differ, since a flatter band nearby can outweigh that state.", "These states are calculated without spin–orbit coupling, which would split Se 4p.", "The remaining notes are on the crystal's structure and ground state.", "The gap in r²SCAN is typically 20 to 30% too narrow, by our tests."], "caution": "Some of these results are doubtful; see the notes after them.", "values": {"filled_shells": {"H 1s": {"electrons_per_atom": 0.4, "centre_eV": -6.92, "lower_mark_eV": -7.8, "upper_mark_eV": -4.0}, "Se 4p": {"electrons_per_atom": 1.4, "centre_eV": -5.29, "lower_mark_eV": -5.8, "upper_mark_eV": -3.3}, "O 2p": {"electrons_per_atom": 5.0, "centre_eV": -2.53, "lower_mark_eV": -6.4, "upper_mark_eV": -0.5}}, "shares_within_0.3_eV_of_the_valence_band_top_percent": {"O 2p": 99, "the rest": 1}, "shares_within_0.3_eV_of_the_conduction_band_bottom_percent": {"O 2p": 29, "H 1s": 7, "the rest": 65}, "shares_of_the_highest_filled_state_percent": {"O 2p": 99, "the rest": 1}, "shares_of_the_lowest_empty_state_percent": {"O 2p": 26, "H 1s": 7, "the rest": 67}}, "structure": {"cell": {"a": 6.954, "b": 8.146, "c": 7.629, "beta": 116.55}, "sites": [["Mg", "4c", 0.25, 0.25, 0], ["H", "8f", 0.0807, 0.0514, 0.7026], ["Se", "4e", 0, 0.4162, 0.25], ["O", "4e", 0, 0.8759, 0.25], ["O", "8f", 0.0176, 0.3029, 0.0815], ["O", "8f", 0.2165, 0.4669, 0.8496]], "relaxed_in": "r²SCAN", "starting_structure": "a calculated one from the Materials Project"}, "ground_state": {"method": "r²SCAN", "program": "our DFT code", "energy_above_hull_meV_per_atom": 0, "magnetic_order": "none"}, "notes_on_the_results": {"notes": ["The rest of the states lies in shells that aren't named, such as most elements' outer s, or in no orbital, as between the atoms. At the conduction-band bottom it is so large that the named shells are a poor description. Most metals' empty p shells aren't projected on, so their neighbours' counts and shares take in part of that weight."]}, "run_times": {"this_property": ["Our DFT code, r²SCAN single point with density of states (18 atoms, 100 k-points, 968-point k-mesh for the density of states): 26 s on 16 vCPUs (AMD EPYC)."]}}